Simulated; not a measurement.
{"formula": "FeAl2O4", "space_group": "I4_1/amd", "property": "quasiparticle band gap", "method": {"name": "G₀W₀ from r²SCAN, without phonons or spin–orbit coupling, but for the values that name the coupling", "program": "VASP 6.6.1", "known_error": "In our tests on 16 magnetic insulators of 3d metals, G₀W₀ from r²SCAN missed the measured gap, mostly an optical one, by 0.35 eV on average and by 1.1 at worst, and was usually too narrow."}, "notes": ["The d orbitals of Fe are filled as in the ground state, but neither r²SCAN nor G₀W₀ has a U.", "Excitations within a partly filled d shell can absorb light far below this gap.", "VASP gives the quasiparticle levels, in the ground state's magnetic order, and our own scripts extrapolate them in k-points and basis and interpolate them between k-points.", "Coordinates of k are in the reciprocal axes of the conventional cell.", "The remaining notes are on the crystal's structure and ground state.", "r²SCAN+U can choose the wrong magnetic order, or give one to a crystal that really has none.", "With a U, an order of the d orbitals can distort a crystal far more than it really does."], "caution": "The crystal's structure or ground state is in some doubt; see the notes after the results.", "values": {"band_gap_eV": 3.35, "gap_type": "indirect", "valence_top_at": "zone-boundary point k = (0, 0, 1)", "conduction_bottom_at": "Γ", "least_direct_gap_eV": 3.6, "least_direct_gap_at": "Γ", "numerical_error_eV": 0.09, "band_gap_with_spin_orbit_eV": 3.35, "band_gap_in_r²SCAN_eV": 0.81, "quasiparticle_weight_at_valence_top": 0.71, "quasiparticle_weight_at_conduction_bottom": 0.84}, "structure": {"origin_choice": 2, "cell": {"a": 5.716, "c": 8.294}, "sites": [["Fe", "4a", 0, 0.75, 0.125], ["Al", "8d", 0, 0, 0.5], ["O", "16h", 0, 0.0284, 0.2682]], "relaxed_in": "r²SCAN+U (U = 2.5 eV on Fe)", "starting_structure": "a calculated one from the Materials Project"}, "ground_state": {"method": "r²SCAN+U", "program": "our DFT code", "energy_above_hull_meV_per_atom": 0, "band_gap_eV": 2.8, "magnetic_order": "antiferromagnetic"}, "notes_on_the_results": {"notes": ["By their charge within the atoms' spheres, the states at the top are 83% Fe d, and those at the bottom 24% O s and 14% Al s. At the bottom, most of the charge lies between the spheres. At the k-points that were calculated, the lowest empty level with 35% or more of its charge in d orbitals lies 0.41 eV above the bottom. It has 84% in them, with most on Fe. In r²SCAN a d level is the lowest. In these runs r²SCAN's own gap is 0.81 eV, and these two states lie 1.67 eV apart in it. The electrons' permittivity ε∞, in the RPA on r²SCAN's orbitals, is 3.4 on the finest mesh. The quasiparticles' weights Z are 0.71 at the top and 0.84 at the bottom.", "Convergence: meshes of 4 and 16 k-points, with the screening and the empty bands cut off at 100 eV, put the two edge states 2.92 eV apart. Extrapolating the mesh changes that by +0.02 eV, and extrapolating the basis by +0.42 eV. These steps are numerical, and only their sum is G₀W₀'s gap. The basis's effect was found on a coarse mesh, with cutoffs of up to 390 eV, and carried to these states by a fit on their orbitals. The gap's numerical error is about ±0.09 eV, mostly from the basis.", "With spin–orbit coupling and the spins along c, the gap is 3.35 eV and the lowest empty d level lies 0.41 eV above the bottom. The shifts are those of like states in self-consistent r²SCAN+U, at the edges' k-points and others near them in energy. That run has a U of 4 eV, starts from the collinear filling of the d orbitals, and tries no other.", "The remaining notes are on the crystal's structure and ground state.", "The crystal's relaxation began in space group Fd-3m with 14 atoms in the primitive cell, and didn't keep that symmetry.", "The lowest calculated mixture of competing phases rests on the fitted energy of Fe, with which that metal's compounds are usually off by 0.1 eV for each of its atoms, and seldom by over 0.3. Alloys and other metal-rich compounds of Fe are left out in r²SCAN+U, and one of them might lower the mixture."]}, "run_times": {"this_property": ["Our DFT code, r²SCAN+U single point with band energies (14 atoms, 7×7×7 k-mesh, bands at 2 k-points, spin-polarised): 18 s on 4 vCPUs (AMD EPYC)."]}}